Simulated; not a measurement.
{"formula": "BaCa2F8", "space_group": "C2/m", "property": "orbital make-up of the electronic states", "method": {"name": "r²SCAN, with Löwdin's projections of the states", "program": "our DFT code", "known_error": "In our tests on 61 crystals, our DFT code and VASP agreed within 0.05 eV on a centre and 1 point on a share nine times in ten, but another choice of orbitals often changes a share by 10 to 60% of itself, and typically moves a centre by 0.1 eV, or by 0.3 for an early metal's d and 0.7 for a metal's p."}, "notes": ["Our DFT code projects the states on free atoms' orbitals, made orthogonal by Löwdin's method, and our own script averages over energy, so counts and shares are approximate.", "A shell's centre is the mean energy of the middle 80% of its filled states, over all its element's atoms, and its marks are the means around their 10% and 90% points. Its count includes its share of the bonds, so a formally empty shell has one too.", "What a shell has below the lowest energy that is counted, as in the 2s bands of N, O and F, is left out, so its count can be short.", "Energies are from the valence-band top, and states are counted down to −12 eV, or −17 for Ba 5p. A shell may have gaps between its marks, so its centre is a mean and needn't be a level. Weight in a distant band can pull a mark far out, and the centre too.", "The shares of the highest filled and the lowest empty state are means over any states that are degenerate with them. Those within 0.3 eV can differ, since a flatter band nearby can outweigh that state.", "The rest of the states lies in shells that aren't named, such as most elements' outer s, or in no orbital, as between the atoms. Most metals' empty p shells aren't projected on, so their neighbours' counts and shares take in part of that weight.", "The empty d shells of Ba and Ca are projected on for the shares, and not for the counts.", "The d shells of Ba and Ca are wide enough to take in part of the neighbours' states, so their weight in the filled states can be too high.", "These states are calculated without spin–orbit coupling, which would split Ba 5p.", "The remaining notes are on the crystal's structure and ground state.", "The gap of a halide in r²SCAN is typically 25 to 35% too narrow, by our tests."], "structure": {"cell": {"a": 6.823, "b": 11.217, "c": 4.233, "beta": 90.22}, "sites": [["Ba", "2a", 0, 0, 0], ["Ca", "4h", 0, 0.2863, 0.5], ["F", "4g", 0, 0.2399, 0], ["F", "4i", 0.4325, 0, 0.8631], ["F", "8j", 0.2071, 0.1208, 0.4954]], "relaxed_in": "r²SCAN", "starting_structure": "a calculated one from the Alexandria database"}, "values": {"filled_shells": {"Ba 5p": {"electrons_per_atom": 6.0, "centre_eV": -8.58, "lower_mark_eV": -8.8, "upper_mark_eV": -7.8}, "F 2p": {"electrons_per_atom": 5.6, "centre_eV": -1.37, "lower_mark_eV": -5.3, "upper_mark_eV": -0.2}}, "shares_within_0.3_eV_of_the_valence_band_top_percent": {"F 2p": 98, "Ca 3d": 1, "the rest": 1}, "shares_within_0.3_eV_of_the_conduction_band_bottom_percent": {"F 2p": 96, "the rest": 4}, "shares_of_the_highest_filled_state_percent": {"F 2p": 99}, "shares_of_the_lowest_empty_state_percent": {"F 2p": 95, "Ca 3d": 1, "the rest": 4}}, "ground_state": {"method": "r²SCAN", "program": "our DFT code", "energy_above_hull_meV_per_atom": 87, "magnetic_order": "none"}, "notes_on_the_results": {"notes": ["The highest energy at which Ba 5p holds most of the states is −8.40 eV, and the next band begins 0.50 eV above that."]}, "run_times": {"this_property": ["Our DFT code, r²SCAN single point with density of states, 2 runs (11 atoms, 150 k-points, 1,300-point k-mesh for the density of states): 19 to 24 s each on 16 vCPUs (AMD EPYC).", "Of these, the runs added for the analysis of the shells (methods run: r²SCAN) used 5.1 vCPU-minutes.", "Of these, the runs added for the analysis of the band edges (methods run: r²SCAN) used 6.4 vCPU-minutes.", "A calculation may also rest on runs that weren't added for it."]}}